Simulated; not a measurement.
{"material": "HfGe₂ on CdS(0001)", "family": "semiconductors under one contact", "design": {"semiconductor": "CdS", "face": "(0001)", "contact": "HfGe2"}, "name": "HfGe₂ on CdS(0001)", "semiconductor": "CdS", "semiconductor_face": "(0001)", "contact": "HfGe2", "contact_structure": "C49", "contact_space_group": "Cmcm", "spin": "none, so any magnetic order is left out", "terminating_element": null, "segregated_element": null, "method": "Periodic cells of alternating semiconductor and contact, each with two interfaces and its own orientation of the contact, which takes the strain. The learned potential PET-MAD chose each cell's endings and arrangement. Our DFT code then relaxed all but the semiconductor's middle in r²SCAN (PAW, 480 eV). A barrier joins r²SCAN's Fermi level to the bulk's HSE06 band edges through the electrostatic potential in that middle, with spin–orbit coupling in the valence edge. It is the named face's, and the interface energy is the mean of that face's and the opposite one's. The interface energy is against the bulk semiconductor and the strained contact, whose strain energy is the learned potential's, at the chemical potentials given, which are in the middle of any range that is left free, and against the pure element for any added atoms. That with no reservoir has each cell at the potentials that favour it least, of those that the two crystals allow. A relaxation has settled once its forces are under 0.12 eV/Å and the next step promises under 0.03 eV, or once they are under 0.35 eV/Å and two steps have gained under 0.03 eV.", "check_against_measurements": {"summary": "The calculated electron barriers were compared with 84 published values, for cleanly laid metals and a few silicides on 16 semiconductors, and their difference between two semiconductors under one contact was 0.42 eV off (root mean square), or 0.38 eV without two partly finished cases. Diamond, SiC, GaN and ZnO were then set aside, as their barriers had been 0.6 to 1.2 eV off in separate checks of changing the contact, and on the other eleven it was 0.30 eV off, against 0.58 eV for predicting none, with barriers that were 0.16 eV too low on average, and nearly 0.4 eV on ZnS, ZnTe and CdTe. The difference between two contacts on one III–V crystal was worse than predicting none, and so was that between two nitrides or other such compounds on Si or Ge. On Ge, counting a later comparison, six of the seven contacts that were calculated under 0.35 eV measure 0.49 to 0.60. The ordered alloys, InAs, GaSb, AlSb, AlP, BP, BAs, BeTe, CdSe, the polar faces of CdS, compound contacts on any of these but Si and Ge, hole barriers, interface energies and the effect of changing the face are unchecked.", "properties": {"electron barrier": {"bar": "missed, with an error in a change of 0.42 eV, against a bar of 0.40 and 1.50 for predicting no change, once two partly finished cases are counted", "least_change_taken_as_resolved": "0.45 eV"}}, "failed": {"a barrier's change between two contacts on one III–V crystal": "an error in a change of 0.22 eV, against a bar of 0.40 and 0.17 for predicting no change", "a barrier's change between two nitrides or other such compounds on Si or Ge": "an error in a change of 0.36 eV, against a bar of 0.40 and 0.26 for predicting no change"}}, "notes": ["on this polar face the barrier is rough, as the potential's slope in the semiconductor's middle is followed in a straight line to the face", "every interface is clean and at 0 K; the search lets the outer 3 to 4 Å of each crystal mix, which for a reactive metal can take up most or all of the contact, as that may be only 11 Å thick", "the search is short and can miss the lowest arrangement, and the barriers have no image lowering or band bending", "the k-mesh is shifted to leave out the zone's centre, so states at a band's very edge aren't sampled; a negative barrier means that the Fermi level lies in the band, and its size is rough", "VASP supplied the band edges' small steps from the k-mesh to the true extrema, and the spin–orbit shift", "the search could add or remove outer atoms, so the element that meets the contact needn't be the one that usually ends this face"], "caution": "Some of these results are doubtful; see the notes after them.", "electron_barrier_eV": -0.45, "hole_barrier_eV": 2.61, "hse06_band_gap_eV": 2.16, "interface_energy_J_per_m2": -0.48, "interface_energy_with_no_reservoir_J_per_m2": 0.54, "values_are": "means over the cells", "cells_without_a_result": 0, "barrier_standard_error_eV": 0.08, "barrier_standard_error_is": "from these cells' scatter", "chemical_potentials_against_the_elements_eV": {"Cd": -0.81, "S": -0.81, "Hf": -0.72, "Ge": -0.36}, "cells": [{"contact_face": "(010)", "contact_strains_percent": [-2.6, -4.7], "area_angstrom2": 105.4, "formula": "Cd49Ge48Hf32S58", "electron_barrier_eV": -0.42, "hole_barrier_eV": 2.59, "interface_energy_J_per_m2": -0.76, "rough_electron_barrier_at_the_opposite_face_eV": 0.14, "k_mesh": [4, 2, 1], "largest_force_eV_per_angstrom": 0.098, "relaxation_settled": true, "thickest_mixed_layer_angstrom": 0.0, "contact_atoms": 80, "contact_atoms_over_3.6_angstrom_from_the_semiconductors": 51, "structure_from_the_learned_potential": {"lattice_angstrom": [[0.0, 7.223, 0.0], [-14.596, -3.612, 0.0], [7.108, 0.606, 38.799]], "species": ["Ge", "Ge", "Ge", "Ge", "Ge", "Ge", "Ge", "Ge", "Ge", "Ge", "Ge", "Ge", "Ge", "Ge", "Ge", "Ge", "Hf", "Hf", "Hf", "Hf", "Hf", "Hf", "Hf", "Hf", "S", "S", "S", "S", "S", "S", "S", "S", "Cd", "Cd", "Cd", "Cd", "Cd", "Cd", "Cd", "S", "S", "S", "S", "S", "S", "S", "Cd", "Cd", "Cd", "Cd", "Cd", "Cd", "Cd", "S", "S", "S", "S", "S", "S", "S", "Cd", "Cd", "Cd", "Cd", "Cd", "Cd", "Cd", "S", "S", "S", "S", "S", "S", "S", "Cd", "Cd", "Cd", "Cd", "Cd", "Cd", "Cd", "S", "S", "S", "S", "S", "S", "S", "Cd", "Cd", "Cd", "Cd", "Cd", "Cd", "Cd", "S", "S", "S", "S", "S", "S", "S", "Cd", "Cd", "Cd", "Cd", "Cd", "Cd", "Cd", "S", "S", "S", "S", "S", "S", "S", "Cd", "Cd", "Cd", "Cd", "Cd", "Cd", "Cd", "S", "S", "S", "S", "S", "S", "S", "S", "Hf", "Hf", "Hf", "Hf", "Hf", "Hf", "Hf", "Hf", "Ge", "Ge", "Ge", "Ge", "Ge", "Ge", "Ge", "Ge", "Ge", "Ge", "Ge", "Ge", "Ge", "Ge", "Ge", "Ge", "Hf", "Hf", "Hf", "Hf", "Hf", "Hf", "Hf", "Hf", "Ge", "Ge", "Ge", "Ge", "Ge", "Ge", "Ge", "Ge", "Ge", "Ge", "Ge", "Ge", "Ge", "Ge", "Ge", "Ge", "Hf", "Hf", "Hf", "Hf", "Hf", "Hf", "Hf", "Hf"], "cartesian_positions_angstrom": [[-12.935, -2.037, -16.57], [-0.163, 6.986, -16.558], [-5.63, 1.572, -16.552], [-7.461, -0.239, -16.554], [-7.468, 3.384, -16.549], [-0.162, 3.385, -16.547], [-1.99, 1.571, -16.546], [-11.11, 3.375, -16.554], [-9.282, -2.038, -16.545], [-11.109, -0.223, -16.546], [-9.291, 1.573, -16.542], [-1.987, 5.185, -16.528], [-5.633, 5.184, -16.53], [-3.808, -0.234, -16.527], [-3.81, 3.379, -16.525], [-12.934, 1.575, -16.534], [-11.112, -2.042, -14.436], [-0.165, 1.555, -14.427], [-7.46, 1.557, -14.43], [-0.153, 5.2, -14.36], [-3.811, 5.174, -14.348], [-7.454, 5.202, -14.354], [-11.125, 1.593, -14.352], [-3.807, 1.567, -14.34], [-5.724, 3.329, -13.52], [-5.64, -0.197, -13.491], [-12.925, -0.308, -13.485], [-1.921, 3.365, -13.473], [-12.935, 3.468, -13.471], [-1.947, -0.224, -13.44], [-9.302, 3.402, -13.43], [-9.296, -0.213, -13.428], [-3.935, 1.146, -11.335], [-0.214, 5.941, -11.283], [-10.578, 2.612, -11.264], [-7.929, -1.132, -11.256], [-5.644, 4.632, -11.177], [-12.453, 0.694, -11.176], [-2.968, 4.31, -11.176], [-8.368, 0.027, -8.999], [-0.026, 7.2, -9.004], [-4.181, 0.047, -8.98], [-10.417, 3.622, -8.951], [-2.074, 3.641, -8.879], [-6.243, 3.629, -8.84], [-12.537, -0.05, -8.797], [-8.334, 2.429, -8.049], [-0.048, 2.346, -8.053], [-10.382, -1.191, -8.04], [-12.544, 2.435, -8.03], [-6.273, -1.151, -8.029], [-2.111, 6.07, -8.028], [-4.167, 2.425, -8.012], [-14.596, -1.204, -5.5], [-10.426, -1.204, -5.5], [-12.511, 2.408, -5.5], [-6.256, -1.204, -5.5], [-8.341, 2.408, -5.5], [-2.085, 6.019, -5.5], [-4.17, 2.408, -5.5], [-12.511, 0.0, -4.666], [-8.341, 0.0, -4.666], [-10.426, 3.612, -4.666], [-4.17, 0.0, -4.666], [-6.256, 3.612, -4.666], [0.0, 0.0, -4.666], [-2.085, 3.612, -4.666], [-12.511, 0.0, -2.112], [-8.341, 0.0, -2.112], [-10.426, 3.612, -2.112], [-4.17, 0.0, -2.112], [-6.256, 3.612, -2.112], [0.0, 0.0, -2.112], [-2.085, 3.612, -2.112], [-14.596, -1.204, -1.277], [-10.426, -1.204, -1.277], [-12.511, 2.408, -1.277], [-6.256, -1.204, -1.277], [-8.341, 2.408, -1.277], [-2.085, 6.019, -1.277], [-4.17, 2.408, -1.277], [-14.596, -1.204, 1.277], [-10.426, -1.204, 1.277], [-12.511, 2.408, 1.277], [-6.256, -1.204, 1.277], [-8.341, 2.408, 1.277], [-2.085, 6.019, 1.277], [-4.17, 2.408, 1.277], [-12.511, 0.0, 2.112], [-8.341, 0.0, 2.112], [-10.426, 3.612, 2.112], [-4.17, 0.0, 2.112], [-6.256, 3.612, 2.112], [0.0, 0.0, 2.112], [-2.085, 3.612, 2.112], [-12.511, 0.0, 4.666], [-8.341, 0.0, 4.666], [-10.426, 3.612, 4.666], [-4.17, 0.0, 4.666], [-6.256, 3.612, 4.666], [0.0, 0.0, 4.666], [-2.085, 3.612, 4.666], [-14.596, -1.204, 5.5], [-10.426, -1.204, 5.5], [-12.511, 2.408, 5.5], [-6.256, -1.204, 5.5], [-8.341, 2.408, 5.5], [-2.085, 6.019, 5.5], [-4.17, 2.408, 5.5], [-8.42, 2.422, 8.073], [-14.543, -1.152, 8.079], [-10.34, -1.204, 8.074], [-4.191, 2.48, 8.088], [-12.58, 2.395, 8.082], [-6.198, -1.217, 8.086], [-2.096, 6.002, 8.095], [-4.146, 0.062, 8.781], [-0.043, 0.047, 8.788], [-8.262, 0.019, 8.812], [-2.057, 3.615, 8.955], [-10.515, 3.621, 8.832], [-12.414, -0.0, 8.872], [-6.338, 3.614, 8.899], [-7.57, 3.976, 11.364], [-11.374, 0.359, 11.364], [-11.249, 3.966, 11.374], [-0.415, 3.987, 11.376], [-7.686, 0.354, 11.382], [-3.971, 3.995, 11.386], [-0.34, 0.357, 11.396], [-4.008, 0.359, 11.402], [-9.466, 2.173, 12.376], [-9.474, -1.442, 12.377], [-13.142, 2.16, 12.385], [-5.808, 5.769, 12.392], [-13.145, -1.428, 12.384], [-2.184, 5.766, 12.402], [-5.804, 2.189, 12.393], [-2.184, 2.194, 12.404], [-11.303, -1.439, 14.499], [-11.301, 2.172, 14.5], [-9.48, 0.367, 14.5], [-7.649, 2.173, 14.504], [-13.123, -3.244, 14.504], [-9.47, 3.979, 14.502], [-7.651, -1.439, 14.507], [-5.828, 0.369, 14.512], [-2.178, 0.37, 14.519], [-0.356, 2.174, 14.519], [-13.132, 0.368, 14.516], [-0.355, 5.786, 14.523], [-4.001, 2.174, 14.526], [-4.002, 5.787, 14.531], [-5.822, 3.98, 14.528], [-2.179, 3.981, 14.541], [-4.004, 0.367, 16.694], [-4.005, 3.978, 16.702], [-7.654, 0.366, 16.68], [-7.656, 3.978, 16.684], [-11.3, 0.366, 16.677], [-11.302, 3.978, 16.675], [-0.352, 3.978, 16.696], [-0.352, 0.366, 16.69], [-5.832, -1.437, 17.522], [-5.832, 2.171, 17.514], [-9.479, -1.439, 17.515], [-9.48, 2.172, 17.509], [-13.122, -1.44, 17.519], [-13.121, 2.173, 17.516], [-2.175, 2.171, 17.52], [-2.177, 5.787, 17.523], [-4.003, 5.791, 19.255], [-4.002, 2.177, 19.248], [-7.657, -1.434, 19.253], [-7.657, 2.176, 19.246], [-11.299, -1.435, 19.252], [-11.298, 2.176, 19.249], [-0.348, 2.177, 19.256], [-0.349, 5.789, 19.252], [-5.828, 3.978, 20.076], [-5.829, 0.376, 20.079], [-9.48, 3.979, 20.087], [-9.48, 0.373, 20.091], [-13.12, -3.244, 20.089], [-13.121, 0.373, 20.091], [-2.178, 0.373, 20.083], [-2.177, 3.983, 20.08]]}, "structure_relaxed_in_r2scan": {"lattice_angstrom": [[0.0, 7.223, 0.0], [-14.596, -3.612, 0.0], [7.095, 0.596, 38.856]], "species": ["Ge", "Ge", "Ge", "Ge", "Ge", "Ge", "Ge", "Ge", "Ge", "Ge", "Ge", "Ge", "Ge", "Ge", "Ge", "Ge", "Hf", "Hf", "Hf", "Hf", "Hf", "Hf", "Hf", "Hf", "S", "S", "S", "S", "S", "S", "S", "S", "Cd", "Cd", "Cd", "Cd", "Cd", "Cd", "Cd", "S", "S", "S", "S", "S", "S", "S", "Cd", "Cd", "Cd", "Cd", "Cd", "Cd", "Cd", "S", "S", "S", "S", "S", "S", "S", "Cd", "Cd", "Cd", "Cd", "Cd", "Cd", "Cd", "S", "S", "S", "S", "S", "S", "S", "Cd", "Cd", "Cd", "Cd", "Cd", "Cd", "Cd", "S", "S", "S", "S", "S", "S", "S", "Cd", "Cd", "Cd", "Cd", "Cd", "Cd", "Cd", "S", "S", "S", "S", "S", "S", "S", "Cd", "Cd", "Cd", "Cd", "Cd", "Cd", "Cd", "S", "S", "S", "S", "S", "S", "S", "Cd", "Cd", "Cd", "Cd", "Cd", "Cd", "Cd", "S", "S", "S", "S", "S", "S", "S", "S", "Hf", "Hf", "Hf", "Hf", "Hf", "Hf", "Hf", "Hf", "Ge", "Ge", "Ge", "Ge", "Ge", "Ge", "Ge", "Ge", "Ge", "Ge", "Ge", "Ge", "Ge", "Ge", "Ge", "Ge", "Hf", "Hf", "Hf", "Hf", "Hf", "Hf", "Hf", "Hf", "Ge", "Ge", "Ge", "Ge", "Ge", "Ge", "Ge", "Ge", "Ge", "Ge", "Ge", "Ge", "Ge", "Ge", "Ge", "Ge", "Hf", "Hf", "Hf", "Hf", "Hf", "Hf", "Hf", "Hf"], "cartesian_positions_angstrom": [[-12.924, -2.032, -16.61], [-0.151, 6.99, -16.607], [-5.616, 1.578, -16.586], [-7.445, -0.228, -16.601], [-7.451, 3.383, -16.599], [-0.156, 3.386, -16.6], [-1.982, 1.578, -16.582], [-11.1, 3.382, -16.608], [-9.268, -2.032, -16.584], [-11.094, -0.222, -16.6], [-9.276, 1.577, -16.578], [-1.98, 5.19, -16.566], [-5.618, 5.189, -16.576], [-3.797, -0.232, -16.567], [-3.799, 3.39, -16.572], [-12.923, 1.578, -16.584], [-11.101, -2.038, -14.479], [-0.144, 1.553, -14.474], [-7.442, 1.561, -14.467], [-0.132, 5.202, -14.426], [-3.801, 5.193, -14.401], [-7.439, 5.2, -14.434], [-11.113, 1.6, -14.426], [-3.796, 1.576, -14.388], [-5.711, 3.332, -13.551], [-5.632, -0.191, -13.505], [-12.901, -0.303, -13.532], [-1.902, 3.371, -13.508], [-12.914, 3.461, -13.505], [-1.918, -0.225, -13.45], [-9.299, 3.412, -13.451], [-9.276, -0.214, -13.449], [-3.936, 1.166, -11.322], [-0.244, 5.964, -11.268], [-10.627, 2.556, -11.292], [-7.948, -1.108, -11.269], [-5.676, 4.634, -11.208], [-12.598, 0.705, -11.183], [-2.99, 4.165, -11.211], [-8.37, 0.025, -8.975], [-0.034, 7.212, -8.958], [-4.191, 0.042, -8.93], [-10.429, 3.615, -8.952], [-2.077, 3.642, -8.846], [-6.251, 3.609, -8.813], [-12.53, -0.058, -8.761], [-8.347, 2.43, -8.065], [-0.048, 2.356, -8.062], [-10.385, -1.206, -8.056], [-12.545, 2.423, -8.049], [-6.274, -1.17, -8.049], [-2.123, 6.069, -8.04], [-4.167, 2.421, -8.022], [-14.596, -1.204, -5.5], [-10.426, -1.204, -5.5], [-12.511, 2.408, -5.5], [-6.256, -1.204, -5.5], [-8.341, 2.408, -5.5], [-2.085, 6.019, -5.5], [-4.17, 2.408, -5.5], [-12.511, 0.0, -4.666], [-8.341, 0.0, -4.666], [-10.426, 3.612, -4.666], [-4.17, 0.0, -4.666], [-6.256, 3.612, -4.666], [0.0, 0.0, -4.666], [-2.085, 3.612, -4.666], [-12.511, 0.0, -2.112], [-8.341, 0.0, -2.112], [-10.426, 3.612, -2.112], [-4.17, 0.0, -2.112], [-6.256, 3.612, -2.112], [0.0, 0.0, -2.112], [-2.085, 3.612, -2.112], [-14.596, -1.204, -1.277], [-10.426, -1.204, -1.277], [-12.511, 2.408, -1.277], [-6.256, -1.204, -1.277], [-8.341, 2.408, -1.277], [-2.085, 6.019, -1.277], [-4.17, 2.408, -1.277], [-14.596, -1.204, 1.277], [-10.426, -1.204, 1.277], [-12.511, 2.408, 1.277], [-6.256, -1.204, 1.277], [-8.341, 2.408, 1.277], [-2.085, 6.019, 1.277], [-4.17, 2.408, 1.277], [-12.511, 0.0, 2.112], [-8.341, 0.0, 2.112], [-10.426, 3.612, 2.112], [-4.17, 0.0, 2.112], [-6.256, 3.612, 2.112], [0.0, 0.0, 2.112], [-2.085, 3.612, 2.112], [-12.511, 0.0, 4.666], [-8.341, 0.0, 4.666], [-10.426, 3.612, 4.666], [-4.17, 0.0, 4.666], [-6.256, 3.612, 4.666], [0.0, 0.0, 4.666], [-2.085, 3.612, 4.666], [-14.596, -1.204, 5.5], [-10.426, -1.204, 5.5], [-12.511, 2.408, 5.5], [-6.256, -1.204, 5.5], [-8.341, 2.408, 5.5], [-2.085, 6.019, 5.5], [-4.17, 2.408, 5.5], [-8.4, 2.436, 8.045], [-14.563, -1.154, 8.043], [-10.359, -1.189, 8.047], [-4.189, 2.462, 8.041], [-12.571, 2.401, 8.057], [-6.208, -1.224, 8.063], [-2.096, 5.973, 8.073], [-4.143, 0.052, 8.802], [-0.05, 0.048, 8.808], [-8.273, 0.03, 8.837], [-2.08, 3.582, 9.076], [-10.495, 3.629, 8.86], [-12.454, -0.003, 8.92], [-6.296, 3.6, 8.974], [-7.586, 3.98, 11.351], [-11.369, 0.363, 11.351], [-11.248, 3.972, 11.36], [-0.394, 3.992, 11.365], [-7.691, 0.36, 11.367], [-3.981, 3.995, 11.365], [-0.335, 0.361, 11.378], [-4.011, 0.363, 11.381], [-9.47, 2.178, 12.385], [-9.475, -1.44, 12.387], [-13.139, 2.158, 12.396], [-5.814, 5.766, 12.4], [-13.139, -1.419, 12.383], [-2.182, 5.762, 12.406], [-5.812, 2.201, 12.384], [-2.183, 2.208, 12.381], [-11.304, -1.438, 14.496], [-11.298, 2.175, 14.496], [-9.483, 0.368, 14.506], [-7.65, 2.173, 14.497], [-13.121, -3.243, 14.506], [-9.469, 3.979, 14.506], [-7.654, -1.436, 14.502], [-5.83, 0.37, 14.508], [-2.178, 0.37, 14.509], [-0.355, 2.172, 14.506], [-13.133, 0.367, 14.518], [-0.353, 5.789, 14.513], [-4.002, 2.172, 14.509], [-4.004, 5.79, 14.518], [-5.821, 3.979, 14.521], [-2.18, 3.979, 14.528], [-4.003, 0.37, 16.705], [-4.002, 3.979, 16.71], [-7.654, 0.37, 16.699], [-7.654, 3.979, 16.7], [-11.301, 0.367, 16.698], [-11.301, 3.981, 16.696], [-0.352, 3.978, 16.708], [-0.351, 0.369, 16.704], [-5.829, -1.436, 17.517], [-5.83, 2.174, 17.514], [-9.478, -1.438, 17.514], [-9.479, 2.174, 17.513], [-13.123, -1.438, 17.518], [-13.122, 2.174, 17.516], [-2.176, 2.173, 17.519], [-2.177, 5.787, 17.517], [-4.002, 5.787, 19.261], [-4.003, 2.174, 19.26], [-7.658, -1.438, 19.258], [-7.658, 2.174, 19.26], [-11.299, -1.437, 19.263], [-11.3, 2.174, 19.262], [-0.349, 2.175, 19.264], [-0.35, 5.786, 19.262], [-5.829, 3.979, 20.063], [-5.829, 0.37, 20.066], [-9.479, 3.978, 20.08], [-9.48, 0.37, 20.08], [-13.121, -3.244, 20.078], [-13.122, 0.37, 20.081], [-2.177, 0.371, 20.072], [-2.178, 3.98, 20.069]]}}, {"contact_face": "(010)", "contact_strains_percent": [-3.6, -3.7], "area_angstrom2": 105.4, "formula": "Cd49Ge64Hf41S58", "electron_barrier_eV": -0.32, "hole_barrier_eV": 2.49, "interface_energy_J_per_m2": -0.48, "rough_electron_barrier_at_the_opposite_face_eV": -0.12, "k_mesh": [4, 2, 1], "largest_force_eV_per_angstrom": 0.105, "relaxation_settled": true, "thickest_mixed_layer_angstrom": 0.1, "contact_atoms": 105, "contact_atoms_over_3.6_angstrom_from_the_semiconductors": 82, "structure_from_the_learned_potential": {"lattice_angstrom": [[0.0, 7.223, 0.0], [-14.596, -3.612, 0.0], [1.91, 4.029, 42.516]], "species": ["Ge", "Ge", "Ge", "Ge", "Ge", "Ge", "Ge", "Ge", "Ge", "Ge", "Ge", "Ge", "Ge", "Ge", "Ge", "Hf", "Hf", "Hf", "Hf", "Hf", "Hf", "Hf", "Hf", "Ge", "S", "Hf", "S", "S", "S", "S", "S", "S", "S", "Cd", "Cd", "Cd", "Cd", "Cd", "Cd", "Cd", "S", "S", "S", "S", "S", "S", "S", "Cd", "Cd", "Cd", "Cd", "Cd", "Cd", "Cd", "S", "S", "S", "S", "S", "S", "S", "Cd", "Cd", "Cd", "Cd", "Cd", "Cd", "Cd", "S", "S", "S", "S", "S", "S", "S", "Cd", "Cd", "Cd", "Cd", "Cd", "Cd", "Cd", "S", "S", "S", "S", "S", "S", "S", "Cd", "Cd", "Cd", "Cd", "Cd", "Cd", "Cd", "S", "S", "S", "S", "S", "S", "S", "Cd", "Cd", "Cd", "Cd", "Cd", "Cd", "Cd", "S", "S", "S", "S", "S", "S", "S", "Cd", "Cd", "Cd", "Cd", "Cd", "Cd", "Cd", "S", "S", "S", "S", "S", "S", "S", "S", "Hf", "Hf", "Hf", "Hf", "Hf", "Hf", "Hf", "Hf", "Ge", "Ge", "Ge", "Ge", "Ge", "Ge", "Ge", "Ge", "Ge", "Ge", "Ge", "Ge", "Ge", "Ge", "Ge", "Ge", "Hf", "Hf", "Hf", "Hf", "Hf", "Hf", "Hf", "Hf", "Ge", "Ge", "Ge", "Ge", "Ge", "Ge", "Ge", "Ge", "Ge", "Ge", "Ge", "Ge", "Ge", "Ge", "Ge", "Ge", "Hf", "Hf", "Hf", "Hf", "Hf", "Hf", "Hf", "Hf", "Ge", "Ge", "Ge", "Ge", "Ge", "Ge", "Ge", "Ge", "Ge", "Ge", "Ge", "Ge", "Ge", "Ge", "Ge", "Ge", "Hf", "Hf", "Hf", "Hf", "Hf", "Hf", "Hf", "Hf"], "cartesian_positions_angstrom": [[-10.95, -1.883, -17.319], [-10.958, 1.786, -17.289], [-7.287, 5.371, -17.255], [-7.292, 1.761, -17.235], [-3.641, 1.62, -17.054], [-3.629, 5.504, -17.105], [-14.579, -1.715, -17.083], [-14.567, 1.605, -17.065], [-10.978, -0.099, -15.551], [-7.285, 3.564, -15.45], [-3.671, 3.531, -15.442], [-10.99, 3.605, -15.456], [0.017, 7.171, -15.47], [-7.291, -0.036, -15.43], [-3.606, 0.069, -14.889], [-1.771, 5.365, -14.956], [-9.123, -1.869, -14.997], [-5.436, 5.404, -14.955], [-12.735, 1.716, -14.922], [-12.854, -1.801, -14.913], [-1.694, 1.88, -14.882], [-9.208, 1.746, -14.874], [-5.597, 1.79, -14.434], [-14.518, 0.079, -13.913], [-7.724, 1.784, -12.888], [-3.464, 3.773, -12.846], [-10.964, 1.51, -12.774], [-9.0, -2.083, -12.499], [-5.356, 5.46, -12.439], [-12.686, -2.483, -12.458], [-1.957, 5.738, -12.335], [-1.914, 1.778, -12.312], [-4.995, 2.104, -11.965], [-12.754, 0.012, -11.706], [-0.113, 0.195, -11.365], [-8.876, 0.137, -11.393], [-10.711, 3.623, -11.378], [-7.015, 3.83, -11.336], [-3.831, -0.013, -11.226], [-0.775, 3.81, -11.005], [-12.46, -0.039, -9.058], [-8.394, 0.016, -8.948], [-14.575, 3.566, -8.896], [-10.457, 3.59, -8.91], [-6.356, 3.649, -8.899], [-2.03, 3.587, -8.819], [-4.155, -0.012, -8.77], [-4.222, 2.443, -8.066], [-6.302, -1.189, -8.033], [-12.497, 2.303, -8.033], [-10.453, -1.217, -8.025], [-14.497, -1.24, -8.004], [-8.379, 2.395, -8.007], [-2.062, 5.987, -7.997], [-14.596, -1.204, -5.5], [-10.426, -1.204, -5.5], [-12.511, 2.408, -5.5], [-6.256, -1.204, -5.5], [-8.341, 2.408, -5.5], [-2.085, 6.019, -5.5], [-4.17, 2.408, -5.5], [-12.511, 0.0, -4.666], [-8.341, 0.0, -4.666], [-10.426, 3.612, -4.666], [-4.17, 0.0, -4.666], [-6.256, 3.612, -4.666], [0.0, 0.0, -4.666], [-2.085, 3.612, -4.666], [-12.511, 0.0, -2.112], [-8.341, 0.0, -2.112], [-10.426, 3.612, -2.112], [-4.17, 0.0, -2.112], [-6.256, 3.612, -2.112], [0.0, 0.0, -2.112], [-2.085, 3.612, -2.112], [-14.596, -1.204, -1.277], [-10.426, -1.204, -1.277], [-12.511, 2.408, -1.277], [-6.256, -1.204, -1.277], [-8.341, 2.408, -1.277], [-2.085, 6.019, -1.277], [-4.17, 2.408, -1.277], [-14.596, -1.204, 1.277], [-10.426, -1.204, 1.277], [-12.511, 2.408, 1.277], [-6.256, -1.204, 1.277], [-8.341, 2.408, 1.277], [-2.085, 6.019, 1.277], [-4.17, 2.408, 1.277], [-12.511, 0.0, 2.112], [-8.341, 0.0, 2.112], [-10.426, 3.612, 2.112], [-4.17, 0.0, 2.112], [-6.256, 3.612, 2.112], [0.0, 0.0, 2.112], [-2.085, 3.612, 2.112], [-12.511, 0.0, 4.666], [-8.341, 0.0, 4.666], [-10.426, 3.612, 4.666], [-4.17, 0.0, 4.666], [-6.256, 3.612, 4.666], [0.0, 0.0, 4.666], [-2.085, 3.612, 4.666], [-14.596, -1.204, 5.5], [-10.426, -1.204, 5.5], [-12.511, 2.408, 5.5], [-6.256, -1.204, 5.5], [-8.341, 2.408, 5.5], [-2.085, 6.019, 5.5], [-4.17, 2.408, 5.5], [-8.254, 2.423, 8.073], [-2.131, 6.076, 8.081], [-6.337, -1.203, 8.075], [-12.483, 2.482, 8.088], [-4.095, 2.399, 8.082], [-10.478, -1.216, 8.088], [-14.579, -1.219, 8.096], [-12.53, 0.064, 8.782], [-2.036, 3.662, 8.789], [-8.416, 0.021, 8.812], [-6.161, 3.622, 8.834], [-0.02, 0.007, 8.961], [-4.263, 0.004, 8.87], [-10.337, 3.613, 8.902], [-5.302, 0.362, 11.363], [-9.11, 3.978, 11.365], [-5.43, 3.968, 11.375], [-1.668, 0.378, 11.376], [-8.992, 0.358, 11.382], [-12.711, 3.997, 11.386], [-1.745, 3.971, 11.397], [-12.671, 0.362, 11.403], [-7.211, 2.176, 12.377], [-7.203, -1.44, 12.377], [-3.537, 2.163, 12.385], [-10.871, -1.451, 12.392], [-3.533, 5.797, 12.384], [-14.496, -1.454, 12.402], [-10.874, 2.192, 12.392], [-14.495, 2.197, 12.404], [-5.376, 5.786, 14.497], [-5.378, 2.174, 14.498], [-9.031, 2.175, 14.502], [-9.03, -1.437, 14.504], [-7.198, 0.37, 14.502], [-3.556, 3.982, 14.507], [-7.209, 3.982, 14.504], [-10.853, 0.372, 14.513], [-1.728, 5.787, 14.517], [-14.502, 0.372, 14.521], [-1.729, 2.177, 14.521], [-12.679, 2.176, 14.524], [-12.679, -1.434, 14.529], [-3.547, 0.371, 14.518], [-10.86, 3.983, 14.529], [-14.501, -3.239, 14.542], [-1.734, 0.369, 16.696], [-5.379, 0.369, 16.677], [-9.028, 0.369, 16.679], [-12.68, 0.37, 16.695], [-1.733, 3.981, 16.691], [-5.378, 3.98, 16.676], [-9.026, 3.981, 16.682], [-12.68, 3.981, 16.702], [-3.558, 2.176, 17.522], [-7.2, 2.174, 17.51], [-10.85, 2.175, 17.516], [-14.506, 2.174, 17.527], [-3.557, 5.785, 17.521], [-7.2, -1.436, 17.509], [-10.85, -1.436, 17.517], [-14.506, -1.435, 17.528], [-3.546, 0.368, 19.264], [-7.195, 0.368, 19.256], [-10.857, 0.368, 19.26], [-14.507, 0.368, 19.275], [-3.547, 3.98, 19.269], [-7.195, 3.98, 19.253], [-10.855, 3.98, 19.261], [-14.509, -3.243, 19.272], [-5.372, 2.172, 20.08], [-9.026, 2.173, 20.064], [-12.684, 2.176, 20.074], [-1.729, 5.785, 20.094], [-5.372, 5.787, 20.08], [-9.027, -1.436, 20.063], [-12.684, -1.44, 20.077], [-1.73, 2.173, 20.099], [-3.542, 2.176, 22.284], [-7.202, 2.173, 22.25], [-10.863, 2.176, 22.246], [-14.5, 2.179, 22.299], [-3.542, 5.79, 22.279], [-7.2, -1.431, 22.249], [-10.864, -1.435, 22.251], [-14.497, -1.439, 22.302], [-5.363, 0.371, 22.272], [-9.039, 0.368, 22.248], [-12.682, 0.37, 22.259], [-1.714, 3.982, 22.292], [-5.374, 3.982, 22.256], [-9.027, 3.984, 22.237], [-12.689, 3.981, 22.278], [-1.726, 0.369, 22.3], [-3.507, 0.365, 24.497], [-7.201, 0.364, 24.43], [-10.923, 0.369, 24.44], [-14.406, 0.374, 24.47], [-3.574, 3.985, 24.441], [-7.213, 3.988, 24.424], [-10.832, 3.985, 24.414], [-14.566, -3.247, 24.502]]}, "structure_relaxed_in_r2scan": {"lattice_angstrom": [[0.0, 7.223, 0.0], [-14.596, -3.612, 0.0], [1.921, 4.04, 42.591]], "species": ["Ge", "Ge", "Ge", "Ge", "Ge", "Ge", "Ge", "Ge", "Ge", "Ge", "Ge", "Ge", "Ge", "Ge", "Ge", "Hf", "Hf", "Hf", "Hf", "Hf", "Hf", "Hf", "Hf", "Ge", "S", "Hf", "S", "S", "S", "S", "S", "S", "S", "Cd", "Cd", "Cd", "Cd", "Cd", "Cd", "Cd", "S", "S", "S", "S", "S", "S", "S", "Cd", "Cd", "Cd", "Cd", "Cd", "Cd", "Cd", "S", "S", "S", "S", "S", "S", "S", "Cd", "Cd", "Cd", "Cd", "Cd", "Cd", "Cd", "S", "S", "S", "S", "S", "S", "S", "Cd", "Cd", "Cd", "Cd", "Cd", "Cd", "Cd", "S", "S", "S", "S", "S", "S", "S", "Cd", "Cd", "Cd", "Cd", "Cd", "Cd", "Cd", "S", "S", "S", "S", "S", "S", "S", "Cd", "Cd", "Cd", "Cd", "Cd", "Cd", "Cd", "S", "S", "S", "S", "S", "S", "S", "Cd", "Cd", "Cd", "Cd", "Cd", "Cd", "Cd", "S", "S", "S", "S", "S", "S", "S", "S", "Hf", "Hf", "Hf", "Hf", "Hf", "Hf", "Hf", "Hf", "Ge", "Ge", "Ge", "Ge", "Ge", "Ge", "Ge", "Ge", "Ge", "Ge", "Ge", "Ge", "Ge", "Ge", "Ge", "Ge", "Hf", "Hf", "Hf", "Hf", "Hf", "Hf", "Hf", "Hf", "Ge", "Ge", "Ge", "Ge", "Ge", "Ge", "Ge", "Ge", "Ge", "Ge", "Ge", "Ge", "Ge", "Ge", "Ge", "Ge", "Hf", "Hf", "Hf", "Hf", "Hf", "Hf", "Hf", "Hf", "Ge", "Ge", "Ge", "Ge", "Ge", "Ge", "Ge", "Ge", "Ge", "Ge", "Ge", "Ge", "Ge", "Ge", "Ge", "Ge", "Hf", "Hf", "Hf", "Hf", "Hf", "Hf", "Hf", "Hf"], "cartesian_positions_angstrom": [[-10.957, -1.903, -17.405], [-10.963, 1.79, -17.377], [-7.304, 5.366, -17.292], [-7.291, 1.753, -17.285], [-3.656, 1.619, -17.085], [-3.654, 5.466, -17.143], [-14.594, -1.676, -17.1], [-14.587, 1.557, -17.08], [-10.971, -0.1, -15.645], [-7.302, 3.56, -15.463], [-3.644, 3.537, -15.498], [-10.947, 3.608, -15.484], [0.006, 7.171, -15.539], [-7.264, -0.038, -15.456], [-3.613, 0.06, -14.86], [-1.796, 5.37, -14.949], [-9.116, -1.849, -14.986], [-5.437, 5.375, -14.951], [-12.696, 1.738, -14.977], [-12.805, -1.831, -14.974], [-1.712, 1.883, -14.859], [-9.224, 1.724, -14.883], [-5.574, 1.822, -14.448], [-14.486, 0.059, -14.157], [-7.752, 1.774, -12.91], [-3.532, 3.797, -12.842], [-10.948, 1.481, -12.784], [-8.997, -2.107, -12.467], [-5.376, 5.508, -12.406], [-12.684, -2.492, -12.488], [-1.903, 5.715, -12.327], [-1.857, 1.858, -12.289], [-5.012, 2.089, -11.948], [-12.83, 0.051, -11.783], [-0.109, 0.196, -11.389], [-8.86, 0.132, -11.409], [-10.73, 3.595, -11.405], [-6.992, 3.811, -11.374], [-3.759, 0.0, -11.284], [-0.749, 3.824, -10.977], [-12.442, -0.044, -8.976], [-8.388, 0.015, -8.938], [-14.578, 3.589, -8.879], [-10.462, 3.586, -8.907], [-6.371, 3.651, -8.884], [-2.067, 3.601, -8.78], [-4.146, -0.004, -8.786], [-4.234, 2.445, -8.096], [-6.284, -1.18, -8.066], [-12.51, 2.299, -8.056], [-10.447, -1.226, -8.036], [-14.507, -1.206, -8.032], [-8.393, 2.394, -8.027], [-2.057, 6.002, -8.017], [-14.596, -1.204, -5.5], [-10.426, -1.204, -5.5], [-12.511, 2.408, -5.5], [-6.256, -1.204, -5.5], [-8.341, 2.408, -5.5], [-2.085, 6.019, -5.5], [-4.17, 2.408, -5.5], [-12.511, 0.0, -4.666], [-8.341, 0.0, -4.666], [-10.426, 3.612, -4.666], [-4.17, 0.0, -4.666], [-6.256, 3.612, -4.666], [0.0, 0.0, -4.666], [-2.085, 3.612, -4.666], [-12.511, 0.0, -2.112], [-8.341, 0.0, -2.112], [-10.426, 3.612, -2.112], [-4.17, 0.0, -2.112], [-6.256, 3.612, -2.112], [0.0, 0.0, -2.112], [-2.085, 3.612, -2.112], [-14.596, -1.204, -1.277], [-10.426, -1.204, -1.277], [-12.511, 2.408, -1.277], [-6.256, -1.204, -1.277], [-8.341, 2.408, -1.277], [-2.085, 6.019, -1.277], [-4.17, 2.408, -1.277], [-14.596, -1.204, 1.277], [-10.426, -1.204, 1.277], [-12.511, 2.408, 1.277], [-6.256, -1.204, 1.277], [-8.341, 2.408, 1.277], [-2.085, 6.019, 1.277], [-4.17, 2.408, 1.277], [-12.511, 0.0, 2.112], [-8.341, 0.0, 2.112], [-10.426, 3.612, 2.112], [-4.17, 0.0, 2.112], [-6.256, 3.612, 2.112], [0.0, 0.0, 2.112], [-2.085, 3.612, 2.112], [-12.511, 0.0, 4.666], [-8.341, 0.0, 4.666], [-10.426, 3.612, 4.666], [-4.17, 0.0, 4.666], [-6.256, 3.612, 4.666], [0.0, 0.0, 4.666], [-2.085, 3.612, 4.666], [-14.596, -1.204, 5.5], [-10.426, -1.204, 5.5], [-12.511, 2.408, 5.5], [-6.256, -1.204, 5.5], [-8.341, 2.408, 5.5], [-2.085, 6.019, 5.5], [-4.17, 2.408, 5.5], [-8.274, 2.436, 8.041], [-2.118, 6.073, 8.042], [-6.323, -1.188, 8.044], [-12.487, 2.466, 8.04], [-4.105, 2.403, 8.052], [-10.474, -1.224, 8.06], [-14.583, -1.249, 8.069], [-12.537, 0.054, 8.796], [-2.032, 3.663, 8.802], [-8.409, 0.03, 8.831], [-6.181, 3.631, 8.856], [-0.001, -0.027, 9.072], [-4.228, 0.001, 8.914], [-10.377, 3.6, 8.966], [-5.311, 0.366, 11.339], [-9.098, 3.98, 11.34], [-5.431, 3.972, 11.35], [-1.689, 0.384, 11.353], [-8.99, 0.362, 11.356], [-12.702, 3.998, 11.356], [-1.749, 3.975, 11.368], [-12.671, 0.365, 11.371], [-7.211, 2.18, 12.372], [-7.206, -1.439, 12.375], [-3.541, 2.161, 12.382], [-10.87, -1.455, 12.388], [-3.54, 5.807, 12.372], [-14.499, -1.458, 12.392], [-10.87, 2.201, 12.371], [-14.5, 2.211, 12.368], [-5.377, 5.788, 14.48], [-5.383, 2.177, 14.483], [-9.032, 2.174, 14.486], [-9.028, -1.434, 14.486], [-7.198, 0.369, 14.496], [-3.558, 3.982, 14.498], [-7.213, 3.981, 14.499], [-10.852, 0.371, 14.499], [-1.729, 5.787, 14.494], [-14.503, 0.372, 14.501], [-1.733, 2.18, 14.501], [-12.681, 2.174, 14.497], [-12.678, -1.432, 14.503], [-3.547, 0.37, 14.509], [-10.862, 3.982, 14.514], [-14.5, -3.241, 14.52], [-1.729, 0.368, 16.689], [-5.377, 0.37, 16.678], [-9.029, 0.37, 16.681], [-12.681, 0.372, 16.685], [-1.732, 3.984, 16.686], [-5.379, 3.982, 16.677], [-9.03, 3.98, 16.682], [-12.682, 3.98, 16.692], [-3.555, 2.176, 17.517], [-7.201, 2.174, 17.503], [-10.855, 2.174, 17.519], [-14.505, 2.174, 17.53], [-3.556, 5.787, 17.515], [-7.203, -1.434, 17.504], [-10.854, -1.434, 17.513], [-14.506, -1.434, 17.524], [-3.548, 0.37, 19.273], [-7.201, 0.369, 19.265], [-10.862, 0.369, 19.275], [-14.507, 0.368, 19.289], [-3.548, 3.982, 19.274], [-7.2, 3.981, 19.258], [-10.862, 3.982, 19.273], [-14.509, -3.24, 19.282], [-5.374, 2.174, 20.085], [-9.028, 2.174, 20.076], [-12.685, 2.178, 20.098], [-1.731, 5.786, 20.104], [-5.373, 5.788, 20.086], [-9.03, -1.434, 20.075], [-12.687, -1.439, 20.099], [-1.731, 2.177, 20.113], [-3.545, 2.168, 22.301], [-7.202, 2.174, 22.254], [-10.868, 2.168, 22.28], [-14.504, 2.17, 22.326], [-3.548, 5.791, 22.298], [-7.202, -1.438, 22.264], [-10.864, -1.43, 22.283], [-14.499, -1.435, 22.332], [-5.365, 0.369, 22.297], [-9.034, 0.366, 22.275], [-12.69, 0.367, 22.299], [-1.723, 3.984, 22.324], [-5.368, 3.982, 22.276], [-9.033, 3.984, 22.262], [-12.694, 3.98, 22.302], [-1.725, 0.366, 22.319], [-3.504, 0.359, 24.524], [-7.188, 0.361, 24.459], [-10.947, 0.368, 24.502], [-14.407, 0.372, 24.55], [-3.581, 3.991, 24.482], [-7.208, 3.994, 24.454], [-10.817, 3.978, 24.439], [-14.59, -3.249, 24.536]]}}, {"contact_face": "(021)", "contact_strains_percent": [-1.1, -4.3], "area_angstrom2": 90.4, "formula": "Cd41Ge48Hf32S48", "electron_barrier_eV": -0.6, "hole_barrier_eV": 2.77, "interface_energy_J_per_m2": -0.2, "rough_electron_barrier_at_the_opposite_face_eV": 0.34, "depth_of_the_deepest_atom_whose_bonding_differs_from_the_bulks_angstrom": 3.9, "k_mesh": [4, 4, 1], "largest_force_eV_per_angstrom": 0.1, "relaxation_settled": true, "thickest_mixed_layer_angstrom": 0.2, "contact_atoms": 80, "contact_atoms_over_3.6_angstrom_from_the_semiconductors": 54, "structure_from_the_learned_potential": {"lattice_angstrom": [[-8.341, 0.0, 0.0], [2.085, -10.835, 0.0], [2.811, -3.874, 40.54]], "species": ["Ge", "Ge", "Ge", "Ge", "Ge", "Ge", "Ge", "Ge", "Ge", "Ge", "Ge", "Ge", "Hf", "Hf", "Hf", "Hf", "Hf", "Hf", "S", "S", "S", "S", "S", "S", "Cd", "Cd", "Cd", "Cd", "Cd", "S", "S", "S", "S", "S", "S", "Cd", "Cd", "Cd", "Cd", "Cd", "Cd", "S", "S", "S", "S", "S", "S", "Cd", "Cd", "Cd", "Cd", "Cd", "Cd", "S", "S", "S", "S", "S", "S", "Cd", "Cd", "Cd", "Cd", "Cd", "Cd", "S", "S", "S", "S", "S", "S", "Cd", "Cd", "Cd", "Cd", "Cd", "Cd", "S", "S", "S", "S", "S", "S", "Cd", "Cd", "Cd", "Cd", "Cd", "Cd", "S", "S", "S", "S", "Cd", "S", "Cd", "S", "Cd", "Cd", "Cd", "Cd", "S", "S", "Hf", "S", "Hf", "S", "S", "S", "Hf", "Hf", "Hf", "Hf", "Hf", "Hf", "Ge", "Ge", "Ge", "Ge", "Ge", "Ge", "Ge", "Ge", "Ge", "Ge", "Ge", "Ge", "Hf", "Hf", "Hf", "Hf", "Hf", "Hf", "Ge", "Ge", "Ge", "Ge", "Ge", "Ge", "Ge", "Ge", "Ge", "Ge", "Ge", "Ge", "Hf", "Hf", "Hf", "Hf", "Hf", "Hf", "Ge", "Ge", "Ge", "Ge", "Ge", "Ge", "Ge", "Ge", "Ge", "Ge", "Ge", "Ge", "Hf", "Hf", "Hf", "Hf", "Hf", "Hf"], "cartesian_positions_angstrom": [[-3.252, -2.995, -16.366], [-2.554, -6.621, -16.349], [-1.869, -10.225, -16.307], [0.493, -5.949, -15.987], [-0.231, -2.312, -15.972], [1.189, -9.506, -15.954], [-5.536, -5.414, -15.074], [-6.281, -1.808, -15.042], [-4.85, -9.013, -15.006], [-2.059, -4.626, -14.736], [-1.343, -8.228, -14.708], [-2.759, -1.026, -14.697], [0.584, -4.046, -14.032], [-0.109, -0.378, -14.01], [1.318, -7.547, -13.936], [-4.394, -3.292, -13.863], [-3.653, -6.88, -13.804], [-3.01, -10.568, -13.767], [-0.221, -2.314, -12.266], [1.105, -9.452, -12.246], [0.534, -5.826, -12.225], [-3.875, -5.012, -11.988], [-3.089, -8.737, -11.972], [-4.55, -1.578, -11.932], [-6.278, -3.664, -11.386], [-4.972, -10.799, -11.339], [-5.413, -7.194, -11.314], [-2.387, -3.017, -11.203], [-0.893, -9.145, -10.715], [-8.118, 0.006, -8.998], [-0.169, -7.339, -8.942], [-4.446, -7.183, -8.934], [-6.336, -3.6, -8.892], [-1.906, -10.719, -8.872], [-2.133, -3.551, -8.782], [-0.065, -4.904, -8.087], [-4.252, -4.805, -8.055], [-6.076, -1.183, -8.036], [-1.922, -1.113, -8.03], [-6.44, -8.484, -8.011], [-2.353, -8.344, -7.982], [-6.256, -8.427, -5.5], [0.0, -4.816, -5.5], [-2.085, -8.427, -5.5], [-4.17, -4.816, -5.5], [-6.256, -1.204, -5.5], [-2.085, -1.204, -5.5], [-4.17, -7.223, -4.666], [-6.256, -3.612, -4.666], [0.0, -7.223, -4.666], [-2.085, -3.612, -4.666], [-2.085, -10.835, -4.666], [0.0, 0.0, -4.666], [-4.17, -7.223, -2.112], [-6.256, -3.612, -2.112], [0.0, -7.223, -2.112], [-2.085, -3.612, -2.112], [-2.085, -10.835, -2.112], [0.0, 0.0, -2.112], [-6.256, -8.427, -1.277], [0.0, -4.816, -1.277], [-2.085, -8.427, -1.277], [-4.17, -4.816, -1.277], [-6.256, -1.204, -1.277], [-2.085, -1.204, -1.277], [-6.256, -8.427, 1.277], [0.0, -4.816, 1.277], [-2.085, -8.427, 1.277], [-4.17, -4.816, 1.277], [-6.256, -1.204, 1.277], [-2.085, -1.204, 1.277], [-4.17, -7.223, 2.112], [-6.256, -3.612, 2.112], [0.0, -7.223, 2.112], [-2.085, -3.612, 2.112], [-2.085, -10.835, 2.112], [0.0, 0.0, 2.112], [-4.17, -7.223, 4.666], [-6.256, -3.612, 4.666], [0.0, -7.223, 4.666], [-2.085, -3.612, 4.666], [-2.085, -10.835, 4.666], [0.0, 0.0, 4.666], [-6.256, -8.427, 5.5], [0.0, -4.816, 5.5], [-2.085, -8.427, 5.5], [-4.17, -4.816, 5.5], [-6.256, -1.204, 5.5], [-2.085, -1.204, 5.5], [-4.011, -4.738, 7.959], [-1.87, -8.514, 7.991], [-2.302, -1.389, 8.02], [0.016, -4.666, 8.121], [-3.881, -7.117, 8.491], [-6.171, -8.311, 8.321], [1.621, -10.748, 8.639], [-6.594, -1.248, 8.463], [-4.324, -0.067, 8.626], [-0.065, -7.017, 8.904], [-6.118, -3.846, 9.134], [-2.061, -3.584, 9.441], [-3.379, -7.411, 11.026], [-4.237, -3.837, 11.06], [-5.689, -8.316, 11.164], [-4.524, -0.292, 11.149], [-6.971, -0.762, 11.19], [-0.21, -2.931, 11.328], [1.156, -10.363, 11.386], [0.592, -6.768, 11.382], [-3.198, -9.358, 12.875], [-3.902, -5.682, 12.901], [-4.522, -2.148, 12.967], [-0.358, -4.947, 13.044], [-1.139, -1.384, 13.213], [0.236, -8.614, 13.224], [-5.473, -7.965, 13.792], [-6.147, -4.344, 13.813], [-6.847, -0.779, 13.82], [-1.978, -7.169, 14.022], [-2.615, -3.629, 14.08], [-1.301, -10.82, 14.115], [0.281, -6.642, 15.069], [-0.344, -3.104, 15.082], [0.95, -10.313, 15.153], [-4.949, -5.96, 15.454], [-4.238, -9.592, 15.45], [-5.625, -2.409, 15.482], [-2.245, -5.397, 16.232], [-1.56, -8.983, 16.225], [-2.942, -1.785, 16.242], [-6.412, -8.195, 16.561], [-7.788, -0.984, 16.584], [-7.101, -4.604, 16.621], [-3.757, -7.6, 17.223], [-5.139, -0.37, 17.234], [-4.434, -4.0, 17.251], [-0.49, -6.896, 17.634], [0.172, -10.504, 17.663], [-1.185, -3.282, 17.631], [-6.531, -6.351, 18.578], [-5.839, -9.943, 18.559], [-7.228, -2.722, 18.578], [-3.272, -5.633, 18.93], [-2.58, -9.236, 18.918], [-3.97, -2.017, 18.925], [-0.632, -5.033, 19.667], [0.066, -8.64, 19.676], [-1.325, -1.423, 19.671], [-4.765, -7.838, 19.949], [-6.154, -0.614, 19.944], [-5.462, -4.23, 19.95], [-2.12, -7.24, 20.706], [-3.51, -0.022, 20.703], [-2.819, -3.632, 20.703], [1.132, -6.524, 21.05], [1.839, -10.143, 21.037], [0.436, -2.922, 21.047], [-4.92, -5.977, 22.008], [-4.21, -9.596, 21.994], [-5.612, -2.374, 22.004], [-1.645, -5.262, 22.382], [-0.944, -8.883, 22.374], [-2.334, -1.664, 22.386], [-7.331, -4.646, 23.029], [-6.627, -8.273, 23.014], [-8.022, -1.056, 23.014], [-3.144, -7.482, 23.368], [-4.53, -0.27, 23.377], [-3.841, -3.865, 23.386]]}, "structure_relaxed_in_r2scan": {"lattice_angstrom": [[-8.341, 0.0, 0.0], [2.085, -10.835, 0.0], [2.781, -3.881, 40.58]], "species": ["Ge", "Ge", "Ge", "Ge", "Ge", "Ge", "Ge", "Ge", "Ge", "Ge", "Ge", "Ge", "Hf", "Hf", "Hf", "Hf", "Hf", "Hf", "S", "S", "S", "S", "S", "S", "Cd", "Cd", "Cd", "Cd", "Cd", "S", "S", "S", "S", "S", "S", "Cd", "Cd", "Cd", "Cd", "Cd", "Cd", "S", "S", "S", "S", "S", "S", "Cd", "Cd", "Cd", "Cd", "Cd", "Cd", "S", "S", "S", "S", "S", "S", "Cd", "Cd", "Cd", "Cd", "Cd", "Cd", "S", "S", "S", "S", "S", "S", "Cd", "Cd", "Cd", "Cd", "Cd", "Cd", "S", "S", "S", "S", "S", "S", "Cd", "Cd", "Cd", "Cd", "Cd", "Cd", "S", "S", "S", "S", "Cd", "S", "Cd", "S", "Cd", "Cd", "Cd", "Cd", "S", "S", "Hf", "S", "Hf", "S", "S", "S", "Hf", "Hf", "Hf", "Hf", "Hf", "Hf", "Ge", "Ge", "Ge", "Ge", "Ge", "Ge", "Ge", "Ge", "Ge", "Ge", "Ge", "Ge", "Hf", "Hf", "Hf", "Hf", "Hf", "Hf", "Ge", "Ge", "Ge", "Ge", "Ge", "Ge", "Ge", "Ge", "Ge", "Ge", "Ge", "Ge", "Hf", "Hf", "Hf", "Hf", "Hf", "Hf", "Ge", "Ge", "Ge", "Ge", "Ge", "Ge", "Ge", "Ge", "Ge", "Ge", "Ge", "Ge", "Hf", "Hf", "Hf", "Hf", "Hf", "Hf"], "cartesian_positions_angstrom": [[-3.252, -2.974, -16.424], [-2.541, -6.605, -16.411], [-1.869, -10.215, -16.368], [0.547, -5.926, -16.043], [-0.15, -2.293, -16.034], [1.25, -9.494, -16.01], [-5.53, -5.419, -15.098], [-6.277, -1.806, -15.051], [-4.858, -9.002, -14.994], [-2.06, -4.61, -14.784], [-1.324, -8.244, -14.748], [-2.753, -1.016, -14.723], [0.527, -4.075, -14.048], [-0.153, -0.386, -14.044], [1.245, -7.531, -13.991], [-4.386, -3.282, -13.921], [-3.604, -6.875, -13.866], [-2.994, -10.558, -13.826], [-0.207, -2.327, -12.254], [1.144, -9.419, -12.211], [0.566, -5.804, -12.192], [-3.919, -5.048, -12.007], [-3.131, -8.725, -11.988], [-4.59, -1.604, -11.949], [-6.257, -3.678, -11.356], [-4.955, -10.849, -11.372], [-5.429, -7.251, -11.34], [-2.399, -3.077, -11.278], [-0.914, -9.092, -10.798], [-8.144, -0.004, -8.978], [-0.171, -7.337, -8.93], [-4.439, -7.191, -8.912], [-6.33, -3.593, -8.84], [-1.92, -10.711, -8.896], [-2.136, -3.554, -8.806], [-0.07, -4.9, -8.116], [-4.237, -4.809, -8.073], [-6.08, -1.158, -8.054], [-1.945, -1.116, -8.061], [-6.436, -8.491, -8.027], [-2.349, -8.35, -8.002], [-6.256, -8.427, -5.5], [0.0, -4.816, -5.5], [-2.085, -8.427, -5.5], [-4.17, -4.816, -5.5], [-6.256, -1.204, -5.5], [-2.085, -1.204, -5.5], [-4.17, -7.223, -4.666], [-6.256, -3.612, -4.666], [0.0, -7.223, -4.666], [-2.085, -3.612, -4.666], [-2.085, -10.835, -4.666], [0.0, 0.0, -4.666], [-4.17, -7.223, -2.112], [-6.256, -3.612, -2.112], [0.0, -7.223, -2.112], [-2.085, -3.612, -2.112], [-2.085, -10.835, -2.112], [0.0, 0.0, -2.112], [-6.256, -8.427, -1.277], [0.0, -4.816, -1.277], [-2.085, -8.427, -1.277], [-4.17, -4.816, -1.277], [-6.256, -1.204, -1.277], [-2.085, -1.204, -1.277], [-6.256, -8.427, 1.277], [0.0, -4.816, 1.277], [-2.085, -8.427, 1.277], [-4.17, -4.816, 1.277], [-6.256, -1.204, 1.277], [-2.085, -1.204, 1.277], [-4.17, -7.223, 2.112], [-6.256, -3.612, 2.112], [0.0, -7.223, 2.112], [-2.085, -3.612, 2.112], [-2.085, -10.835, 2.112], [0.0, 0.0, 2.112], [-4.17, -7.223, 4.666], [-6.256, -3.612, 4.666], [0.0, -7.223, 4.666], [-2.085, -3.612, 4.666], [-2.085, -10.835, 4.666], [0.0, 0.0, 4.666], [-6.256, -8.427, 5.5], [0.0, -4.816, 5.5], [-2.085, -8.427, 5.5], [-4.17, -4.816, 5.5], [-6.256, -1.204, 5.5], [-2.085, -1.204, 5.5], [-4.041, -4.758, 7.952], [-1.889, -8.511, 7.977], [-2.281, -1.358, 8.009], [0.0, -4.668, 8.1], [-3.922, -7.142, 8.55], [-6.206, -8.302, 8.178], [1.665, -10.725, 8.689], [-6.557, -1.275, 8.366], [-4.32, -0.062, 8.678], [-0.062, -7.034, 8.913], [-6.138, -3.826, 9.156], [-2.08, -3.567, 9.424], [-3.393, -7.371, 11.051], [-4.229, -3.829, 11.066], [-5.656, -8.386, 11.262], [-4.524, -0.293, 11.179], [-6.963, -0.735, 11.156], [-0.204, -2.949, 11.297], [1.109, -10.37, 11.344], [0.624, -6.765, 11.351], [-3.204, -9.37, 12.92], [-3.902, -5.648, 12.944], [-4.517, -2.169, 12.994], [-0.321, -4.953, 13.081], [-1.105, -1.378, 13.191], [0.251, -8.571, 13.237], [-5.474, -7.95, 13.836], [-6.141, -4.356, 13.857], [-6.835, -0.776, 13.8], [-1.957, -7.174, 14.049], [-2.589, -3.606, 14.099], [-1.265, -10.8, 14.103], [0.276, -6.647, 15.118], [-0.354, -3.088, 15.102], [0.97, -10.301, 15.141], [-4.922, -5.963, 15.504], [-4.214, -9.598, 15.479], [-5.599, -2.401, 15.509], [-2.235, -5.393, 16.253], [-1.533, -8.98, 16.25], [-2.919, -1.774, 16.257], [-6.396, -8.193, 16.564], [-7.775, -0.976, 16.566], [-7.085, -4.589, 16.612], [-3.744, -7.604, 17.234], [-5.128, -0.369, 17.23], [-4.424, -3.984, 17.266], [-0.495, -6.888, 17.66], [0.188, -10.499, 17.67], [-1.185, -3.272, 17.654], [-6.519, -6.344, 18.581], [-5.828, -9.951, 18.562], [-7.213, -2.717, 18.576], [-3.279, -5.633, 18.948], [-2.58, -9.243, 18.94], [-3.973, -2.012, 18.944], [-0.641, -5.03, 19.675], [0.062, -8.637, 19.681], [-1.33, -1.42, 19.681], [-4.773, -7.842, 19.95], [-6.16, -0.614, 19.95], [-5.471, -4.225, 19.96], [-2.122, -7.24, 20.718], [-3.508, -0.016, 20.72], [-2.821, -3.619, 20.718], [1.111, -6.519, 21.071], [1.816, -10.138, 21.062], [0.421, -2.917, 21.069], [-4.918, -5.976, 21.987], [-4.216, -9.598, 21.983], [-5.607, -2.37, 21.991], [-1.658, -5.262, 22.397], [-0.952, -8.882, 22.401], [-2.344, -1.662, 22.418], [-7.352, -4.65, 23.062], [-6.65, -8.27, 23.045], [-8.043, -1.06, 23.046], [-3.171, -7.486, 23.372], [-4.555, -0.266, 23.385], [-3.872, -3.867, 23.396]]}}], "notes_on_the_results": {"notes": ["in cells 1, 2 and 3 the two interfaces together are rich in the semiconductor's anions, as the search could choose among a face's endings and add atoms; a real contact with fewer to draw on could have another barrier", "at electron barriers under 0.18 eV the Fermi level is inside r²SCAN's own conduction band, whose electrons may hold the barrier up", "a negative interface energy may mean that the two crystals gain by reacting, or may come from where a free chemical potential was put in its range. The barrier is that of the arrangements found, and another search could give a different one", "the search could add or remove atoms at the chemical potentials given, as if from a reservoir, and the interface energy includes what that gained; had the two crystals been their only source, with pure elements left over, the same cells would give 0.54 J/m², or less if those elements reacted in turn", "the calculated gap is 0.2 to 0.4 eV narrower than the measured one"]}, "run_times": ["structure search with the learned potential PET-MAD, 6 runs (169 to 212 atoms): 618 to 1,292 s each on 16 vCPUs (AMD EPYC, Intel Xeon).", "r²SCAN relaxation in our DFT code, 2 runs (169 to 187 atoms): 411 to 414 s each on 16 vCPUs (AMD EPYC).", "r²SCAN single point in our DFT code (187 atoms): 770 s on 60 vCPUs (Intel Xeon).", "r²SCAN relaxation in our DFT code (212 atoms): 647 s on 60 vCPUs (Intel Xeon).", "r²SCAN single point in our DFT code, 2 runs (169 to 212 atoms): 773 to 930 s each on 60 vCPUs (Intel Xeon)."]}